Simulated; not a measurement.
{"formula": "CuAl2(P2O7)2", "space_group": "P2_1/c", "property": "band gap and magnetic moments under pressure", "method": {"name": "r²SCAN, from cells of slightly less and more volume with the shape and atoms relaxed, at 0 K", "program": "dft", "known_error": "In our tests of r²SCAN on nine mostly stiff crystals without moments, the gap's dE/d ln V was on average 1.0 eV from the measured one and its dE/dP 7 meV per GPa, though a soft crystal's error per GPa can be many times that, and those tests say nothing of a magnet's slopes."}, "notes": ["The remaining notes are on the crystal's structure and ground state.", "r²SCAN can choose the wrong magnetic order, or give one to a crystal that really has none."], "caution": "Some of these results are doubtful; see the notes after them.", "values": {"gap_slope_with_pressure_meV_per_GPa": null, "gap_slope_with_log_volume_eV": null, "least_direct_gap_slope_with_log_volume_eV": -1.62, "log_moment_slope_with_log_volume": 0.03, "hydrostatic_bulk_modulus_GPa": 77.3}, "structure": {"cell": {"a": 6.463, "b": 5.049, "c": 16.334, "beta": 110.79}, "sites": [["Cu", "2a", 0, 0, 0], ["Al", "4e", 0.2106, 0.2459, 0.8824], ["P", "4e", 0.1144, 0.2477, 0.671], ["P", "4e", 0.4584, 0.2258, 0.5943], ["O", "4e", 0.0212, 0.5252, 0.8826], ["O", "4e", 0.0358, 0.5152, 0.6218], ["O", "4e", 0.1288, 0.2315, 0.2634], ["O", "4e", 0.2582, 0.2093, 0.0097], ["O", "4e", 0.3615, 0.2228, 0.6719], ["O", "4e", 0.3694, 0.5629, 0.3849], ["O", "4e", 0.46, 0.0501, 0.41]], "relaxed_in": "r²SCAN", "starting_structure": "a guess, made by putting other elements into another crystal's structure, and relaxing or resizing it with learned potentials"}, "ground_state": {"method": "r²SCAN", "program": "dft", "energy_above_hull_meV_per_atom": 0, "band_gap_eV": 1.96, "magnetic_order": "antiferromagnetic", "kind_of_order_is_decided_in_this_method": false}, "notes_on_the_results": {"notes": ["With 2% less and more volume (steps of 0.02 in ln V), and the shape and atoms relaxed, in the same magnetic order, the pressure changes by +1.58 and −1.51 GPa, which is a bulk modulus of 77.3 GPa. Each 1% of volume changes a by 0.32%, b by 0.34% and c by 0.27%, and the angles too.", "The r²SCAN gap changes by +29 meV when squeezed and by −37 meV when stretched. Those make no single slope. The squeezed side alone gives a dE/d ln V of −1.43 eV and the stretched side −1.84, and neither counts as a result.", "The least direct gap changes by +30 meV when squeezed and by −35 meV when stretched, so its dE/d ln V is −1.62 eV and its dE/dP is 21.0 meV per GPa.", "The integral of the spin density's size, which is 0.05 μB per atom, changes by −0.06% when squeezed and by +0.07% when stretched, so d ln m/d ln V is 0.03.", "The remaining notes are on the crystal's structure and ground state.", "The magnetic order is undecided, since the lowest states are too close to rank with confidence.", "The gap depends on the order: in r²SCAN and on the same k-points, another state, with a net moment of 1.0 μB per formula unit, has a gap that is 0.11 eV narrower.", "Without a U, the gap in r²SCAN of a compound with moments on an open d shell can be several times too narrow."]}, "run_times": {"this_property": ["r²SCAN relaxation in a fixed cell, 7 runs (42 atoms, 80 k-points, spin-polarised): from 74 s (2 steps) to 2.4 min (6 steps) on 16 vCPUs (AMD EPYC), summing to 13 min.", "r²SCAN single point with band energies, 3 runs (42 atoms, 80 k-points, bands at 56 k-points, spin-polarised): 59 to 75 s each on 16 vCPUs (AMD EPYC), summing to 3.5 min.", "Together these used 4.4 vCPU-hours."]}}